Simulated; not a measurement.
{"formula": "RuPSe", "space_group": "P2_1/c", "property": "spin–orbit splittings at the band edges", "method": {"name": "r²SCAN with spin–orbit coupling", "program": "dft", "known_error": "In our tests on 11 semiconductors with no atom heavier than tellurium, r²SCAN's split-off energies were typically 5% under the measured ones (in Carrier and Wei, arXiv:cond-mat/0403409), while its gaps are usually too narrow, and its spin splittings have had only one test against measurement (Sakano et al., arXiv:1205.3005)."}, "notes": ["The bands, and so the gap, were made self-consistent with spin–orbit coupling, with no atom moved.", "The crystal has an inversion, which with time reversal keeps every level twofold, so no band's spins are split.", "Coordinates of k are in the reciprocal axes of the conventional cell."], "caution": "The crystal's structure or ground state is in some doubt; see the notes after the results.", "structure": {"cell": {"a": 5.936, "b": 5.948, "c": 6.017, "beta": 112.02}, "sites": [["Ru", "4e", 0.2355, 0.0099, 0.2102], ["P", "4e", 0.3553, 0.1283, 0.6202], ["Se", "4e", 0.1657, 0.6235, 0.308]], "relaxed_in": "r²SCAN", "starting_structure": "a calculated one from the Materials Project"}, "values": {"r²SCAN_gap_without_the_coupling_eV": 0.33, "r²SCAN_gap_with_the_coupling_eV": 0.34, "valence_top_at": "zone-boundary point k = (0.5, 0, 0)", "conduction_bottom_at": "Γ", "valence_spin_splitting_meV": 0, "valence_spin_splitting_coefficient_α_eV_Å": 0, "conduction_spin_splitting_meV": 0, "conduction_spin_splitting_coefficient_α_eV_Å": 0}, "ground_state": {"method": "r²SCAN", "program": "dft", "energy_above_hull_meV_per_atom": 157, "magnetic_order": "none"}, "notes_on_the_results": {"notes": ["Without the coupling, neither edge is a threefold level that lies clear of the other bands, so no split-off energy is given.", "The remaining notes are on the crystal's structure and ground state.", "The crystal lies 157 meV per atom above another structure of this formula, one from our own calculations in space group P2_1/c too but with its atoms arranged differently.", "In r²SCAN, a gap as narrow as this crystal's is often half the real one, or less."]}, "run_times": {"this_property": ["r²SCAN+SOC single point with band energies (12 atoms, 72 k-points, with a search for the band edges): 2.5 min on 16 vCPUs (AMD EPYC)."]}}